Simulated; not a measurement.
{"formula": "CoSbSe", "space_group": "P2_13", "property": "band gap under pressure", "method": {"name": "r²SCAN, from cells of slightly less and more volume with the shape and atoms relaxed, at 0 K", "program": "dft", "known_error": "In our tests of r²SCAN on nine mostly stiff crystals without moments, the gap's dE/d ln V was on average 1.0 eV from the measured one and its dE/dP 7 meV per GPa, though a soft crystal's error per GPa can be many times that."}, "notes": ["The slopes leave out spin–orbit coupling, which can change them."], "caution": "Some of these results are doubtful; see the notes after them.", "values": {"gap_slope_with_pressure_meV_per_GPa": 2.5, "gap_slope_with_log_volume_eV": -0.28, "least_direct_gap_slope_with_log_volume_eV": -0.1, "hydrostatic_bulk_modulus_GPa": 110}, "structure": {"cell": {"a": 6.006}, "sites": [["Co", "4a", 0.2583, 0.2583, 0.2583], ["Sb", "4a", 0.6218, 0.6218, 0.6218], ["Se", "4a", 0.8751, 0.8751, 0.8751]], "relaxed_in": "r²SCAN", "starting_structure": "a calculated one from the Alexandria database"}, "ground_state": {"method": "r²SCAN", "program": "dft", "energy_above_hull_meV_per_atom": 26, "band_gap_eV": 0.71, "band_gap_with_spin_orbit_eV": 0.67, "magnetic_order": "none"}, "notes_on_the_results": {"notes": ["With 2% less and more volume (steps of 0.02 in ln V), and the shape and atoms relaxed, the pressure changes by +2.31 and −2.09 GPa, which is a bulk modulus of 110 GPa.", "The r²SCAN gap changes by +6 meV when squeezed and by −5 meV when stretched, so dE/d ln V is −0.28 eV and dE/dP is 2.5 meV per GPa.", "The least direct gap changes by +2 meV when squeezed and by −2 meV when stretched, so its dE/d ln V is −0.10 eV and its dE/dP is 0.9 meV per GPa.", "A slope of under 1 eV in the volume is within the method's error, so even its sign is unsure.", "The remaining notes are on the crystal's structure and ground state.", "The crystal lies 26 meV per atom above another structure of this formula, one built by analogy with a form of CoSbS, in space group Pmn2_1.", "Without spin–orbit coupling, a narrow gap in r²SCAN of a compound of Sb, Te, Hg or Tl can be too wide as well as too narrow."]}, "run_times": {"this_property": ["r²SCAN relaxation in a fixed cell, 3 runs (12 atoms, 250 k-points): from 14 s to 18 s (both of those: 4 steps) on 16 vCPUs (Intel Xeon), summing to 47 s.", "r²SCAN single point with band energies, 3 runs (12 atoms, bands at 35 k-points): from 27 s to 28 s (both of those: 5×5×5 k-mesh) on 4 vCPUs (Intel Xeon), summing to 83 s.", "Together these used 18 vCPU-minutes."]}}